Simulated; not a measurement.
{"formula": "Co2P2O7", "space_group": "P-1", "property": "altermagnetism and spin splitting", "method": {"name": "r²SCAN+U (U = 2.3 eV on Co)", "program": "dft", "known_error": "Its classing of a given order agreed with a second analysis for all 137 antiferromagnets in our tests, so it is as sure as the calculated order and structure."}, "notes": ["The remaining notes are on the crystal's structure and ground state.", "The crystal's structure is within 0.1 Å of space group C2/m.", "In our tests on oxides, the gap in r²SCAN with a U missed measured ones by 0.5 eV on average, and was about as often too wide as too narrow.", "r²SCAN+U can choose the wrong magnetic order, or give one to a crystal that really has none.", "With a U, an order of the d orbitals can distort a crystal far more than it really does."], "values": {"is_altermagnet": false, "largest_spin_moment_within_a_sphere_μB": 2.63}, "structure": {"cell": {"a": 4.496, "b": 5.277, "c": 5.306, "alpha": 103.89, "beta": 97.85, "gamma": 98.03}, "sites": [["Co", "2i", 0.4954, 0.3082, 0.6872], ["P", "2i", 0.0926, 0.7794, 0.7837], ["O", "1a", 0, 0, 0], ["O", "2i", 0.2126, 0.379, 0.376], ["O", "2i", 0.2757, 0.6173, 0.9258], ["O", "2i", 0.2803, 0.9233, 0.624]], "relaxed_in": "r²SCAN+U (U = 2.3 eV on Co)", "starting_structure": "a calculated one from the Materials Project"}, "ground_state": {"method": "r²SCAN+U", "program": "dft", "energy_above_hull_meV_per_atom": 8, "magnetic_order": "antiferromagnetic"}, "notes_on_the_results": {"notes": ["In the calculated order, spins are opposed in all of the Co–Co pairs at 3.16 Å and in all at 3.39 Å. The real crystal's pattern can be another.", "It isn't an altermagnet, since a translation takes one spin's atoms to the other's, which makes the two spins' bands the same at every k-point. None of the orders that were searched is one.", "The remaining notes are on the crystal's structure and ground state.", "The crystal's relaxation began in space group C2/m with 11 atoms in the primitive cell, and didn't keep that symmetry.", "The crystal lies 8 meV per atom above another structure of this formula, a measured one (COD 2006658) in space group P2_1/c."]}}